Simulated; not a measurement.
{"material": "amorphous SiO₂/largely crystalline HfO₂ with an oxide layer of 75% P and 25% Ba", "family": "dipole layers between amorphous silica and largely crystalline hafnia", "design": {"dopant": "P", "codopant": "Ba", "share": 25}, "added_cations_1e14_per_cm2": {"Ba": 1.81, "P": 5.44}, "method": "Learned potentials made this structure. NEP89 quenched the two films, and PET-MAD relaxed them, and then, with every mass set to 25 u, melted the middle of the stack at 5000 K, held it at 3200 K for 4.5 ps, cooled it to 1400 K in 9 ps and then to 100 K, and relaxed it. r²SCAN at 500 eV (PAW, Γ point, dipole correction) then relaxed it for up to 12 steps, towards 0.12 eV/Å. Atoms tagged 0 stayed where the potentials put them, and those tagged 2 moved as one body. The undoped stacks' and crystalline oxides' values were calculated beforehand in the DFT code, with the same PAW files. A threshold shift is the vacuum step of a blank, which is the same stack with a layer of HfO₂, less this stack's. In trials with P alone, no chain of bonds joined the silica to the hafnia in 3 of 16 cells. The shift of such a cell is that of two separate faces with the oxide between them, and not of a bonded gate stack.", "check_against_measurements": "This method missed its check: for six elements, differences between mean shifts were 0.32 V off, where 0.25 was allowed and predicting no change gives 0.44. That supports a large change's direction, and not its size. The other quantities are unchecked. No measured shift was compared for Ba. No measured shift was compared for P.", "limits": "There is no silicon channel, gate metal or fixed charge, and the layer was put at the interface by hand. The potentials have no explicit long-range electrostatics. PET-MAD's energies favour large dipoles more than r²SCAN's do, so it probably exaggerates differences between layers. The slab's free faces can set its gap. The melt's height is fixed by an assumed volume for each oxide, which the added thickness mostly repeats.", "note": "This is one small glass. Its step scatters from glass to glass by 0.6 to 1.2 V, depending on the layer, so only the mean of many is a prediction. A state's shares are as the DFT code divides it among the atoms, and another division would give other shares.", "zero_of_the_shifts": "The blank only adds HfO₂ to HfO₂, which should shift nothing, yet its vacuum step lies 0.26 ± 0.05 V from that of the stack with no layer, for an unknown cause. So the zero of these shifts is unsure by about that much, and those from the blank were mostly more negative than the measured ones.", "threshold_shift_of_all_cells_V": {"mean": -0.817, "standard_error": 0.097, "cells": 127, "mean_from_the_stack_with_no_layer": -0.553}, "r2SCAN": {"vacuum_step_hafnia_less_silica_eV": -2.428, "slab_gap_eV": 3.403, "highest_filled_state_shares": {"O": 0.94, "Si": 0.04, "Hf": 0.0, "P": 0.0, "Ba": 0.01}, "lowest_empty_state_shares": {"O": 0.39, "Si": 0.0, "Hf": 0.61, "P": 0.0, "Ba": 0.0}, "threshold_shift_V": 1.198, "largest_force_left_eV_per_angstrom": 0.111, "dopants": {"Ba": {"effective_coordination_number": 5.14, "oxygen_bond_angstrom": 2.696, "share_of_its_oxygens_on_Si": 0.1, "share_of_its_oxygens_on_Hf": 0.6}, "P": {"effective_coordination_number": 3.84, "oxygen_bond_angstrom": 1.534, "share_of_its_oxygens_on_Si": 0.15, "share_of_its_oxygens_on_Hf": 0.4}}, "Si_O_Si_bridges": 46, "oxygens_on_one_Si": 4, "O_O_bonds": 0}, "structure_from_the_learned_potentials": {"cell_angstrom": [10.5, 10.5, 30.0], "elements": "O Si O O Si Si O O O O O Si O Si O Si O O Si O O O O Si Si O Si O Si O Si O O O Si Si O O Si O O O Si O Si O Si Si Si O O O Si Si O O O Si O O O O O O O Si O O O O O O O O O Hf Hf O O O O O O O O Hf O O O O O O O Hf O O O O O O Hf Hf O O O O Hf O Hf Hf O O O Hf Hf O O O O Hf O O O Hf O Hf O O O Hf Hf Hf O Hf O Hf O Hf Hf Hf Hf O O Hf O O O O O P P O O P P O O O Ba O O O O P O P O Ba O", "tags": "1000001100100110001011011011110010101011100100010011000011100010000010102122111222221221122212122111122111111221111212211121222222222211112211111111111111111111111111111", "positions_angstrom": [[8.363, 9.462, 9.502], [5.124, 1.172, 6.1], [5.323, 3.706, 8.438], [8.865, 1.651, 5.803], [7.66, 2.62, 6.322], [10.136, 1.412, 6.773], [7.559, 2.661, 12.396], [4.29, 0.39, 10.1], [8.237, 4.099, 6.069], [4.528, 6.225, 8.444], [10.384, 8.637, 12.002], [8.641, 9.618, 7.93], [7.549, 8.554, 5.078], [2.423, 0.458, 11.882], [2.831, 2.062, 11.659], [0.167, 6.698, 8.464], [8.772, 8.165, 7.228], [3.753, 8.69, 8.905], [3.089, 10.12, 9.296], [9.89, 0.076, 7.651], [9.965, 4.344, 10.095], [3.493, 10.224, 12.78], [0.75, 8.021, 7.668], [9.632, 7.353, 11.372], [10.214, 10.017, 12.783], [2.434, 0.303, 7.964], [7.249, 8.732, 10.434], [8.048, 7.71, 11.387], [2.333, 3.318, 10.746], [3.344, 4.157, 9.805], [5.025, 7.752, 8.488], [9.002, 6.321, 5.259], [6.29, 1.798, 10.146], [10.246, 2.674, 7.801], [8.956, 2.039, 11.813], [6.013, 2.256, 8.635], [9.014, 0.519, 12.365], [3.163, 4.462, 7.04], [10.252, 2.885, 9.411], [1.592, 4.458, 11.641], [6.442, 9.849, 11.265], [3.552, 1.296, 5.72], [1.809, 5.321, 6.738], [1.034, 0.427, 12.791], [9.44, 5.14, 6.288], [1.423, 5.681, 8.291], [2.34, 0.419, 6.354], [10.48, 4.53, 11.684], [8.935, 7.883, 5.619], [7.305, 10.165, 7.205], [1.982, 10.186, 10.477], [9.978, 3.143, 12.395], [4.047, 4.688, 8.432], [1.264, 8.144, 6.118], [5.156, 1.198, 7.738], [0.493, 4.634, 6.018], [6.211, 7.884, 9.555], [5.546, 0.668, 11.057], [9.195, 1.916, 10.209], [9.471, 5.82, 7.765], [0.996, 1.225, 5.948], [10.416, 8.448, 5.215], [9.855, 5.954, 12.131], [2.024, 6.709, 5.872], [6.22, 2.295, 5.61], [6.49, 9.203, 6.157], [7.465, 2.416, 7.926], [5.609, 8.139, 7.012], [10.251, 7.207, 9.897], [2.268, 9.375, 5.831], [1.283, 2.545, 9.771], [5.518, 10.246, 5.422], [4.461, 5.063, 24.872], [5.696, 4.994, 21.262], [6.946, 10.312, 23.104], [8.42, 3.312, 24.491], [9.531, 6.928, 20.743], [0.471, 8.538, 21.228], [6.878, 4.777, 17.153], [1.696, 3.309, 23.105], [4.463, 8.561, 24.869], [6.943, 3.313, 23.109], [9.668, 3.32, 22.904], [4.464, 1.562, 24.869], [1.399, 8.604, 17.53], [5.831, 5.063, 23.399], [4.421, 10.314, 22.912], [6.152, 10.294, 15.631], [8.352, 8.401, 21.34], [1.696, 6.809, 23.108], [2.021, 1.557, 24.919], [9.716, 1.564, 24.857], [5.337, 1.572, 21.107], [0.582, 5.059, 23.391], [0.164, 10.344, 19.272], [7.275, 8.563, 24.92], [2.02, 5.056, 24.921], [10.415, 1.601, 21.21], [2.589, 4.272, 17.778], [6.947, 1.651, 17.112], [1.223, 1.544, 19.525], [0.585, 8.558, 23.388], [4.417, 6.814, 22.913], [5.401, 3.41, 19.132], [3.463, 8.253, 19.964], [7.804, 0.256, 19.737], [6.486, 1.586, 19.116], [3.302, 5.362, 20.449], [10.263, 7.52, 17.424], [0.586, 1.558, 23.388], [7.276, 1.561, 24.919], [9.203, 8.04, 19.021], [5.183, 0.044, 18.916], [9.289, 10.026, 20.786], [4.315, 3.466, 20.816], [2.021, 8.56, 24.919], [2.525, 0.107, 20.22], [6.945, 6.812, 23.109], [1.698, 10.309, 23.102], [1.621, 4.859, 19.498], [8.327, 5.288, 20.83], [5.966, 6.62, 19.218], [9.714, 5.064, 24.865], [9.482, 3.506, 20.826], [9.716, 8.56, 24.86], [8.422, 6.81, 24.492], [4.416, 3.317, 22.914], [9.668, 6.813, 22.903], [7.274, 5.062, 24.922], [3.166, 3.308, 24.498], [8.422, 10.31, 24.489], [5.833, 1.561, 23.397], [9.672, 10.312, 22.903], [3.168, 10.308, 24.495], [5.583, 8.61, 21.311], [6.924, 4.851, 19.351], [2.492, 2.938, 20.349], [4.713, 6.847, 20.733], [3.168, 6.808, 24.498], [5.834, 8.562, 23.397], [4.419, 10.148, 20.686], [7.845, 2.976, 19.827], [0.831, 6.73, 19.264], [1.584, 8.804, 19.494], [0.386, 5.049, 21.239], [0.561, 5.81, 16.61], [6.572, 2.129, 14.674], [8.519, 0.819, 15.384], [0.479, 0.52, 15.882], [8.273, 5.31, 16.922], [9.733, 10.284, 15.627], [0.872, 3.354, 16.234], [5.475, 3.85, 13.211], [6.208, 2.605, 13.153], [2.338, 3.07, 16.85], [3.315, 2.778, 15.778], [0.435, 4.877, 14.241], [2.108, 1.809, 17.716], [6.866, 8.7, 17.892], [8.848, 5.356, 18.364], [8.428, 6.734, 16.381], [9.811, 9.485, 14.288], [9.132, 4.334, 16.012], [6.979, 1.033, 15.714], [9.257, 9.266, 16.654], [0.202, 4.664, 15.654], [0.203, 3.356, 19.219], [3.133, 0.22, 15.166], [5.483, 1.358, 12.554]]}, "structure_after_r2SCAN": {"cell_angstrom": [10.5, 10.5, 30.0], "elements": "O Si O O Si Si O O O O O Si O Si O Si O O Si O O O O Si Si O Si O Si O Si O O O Si Si O O Si O O O Si O Si O Si Si Si O O O Si Si O O O Si O O O O O O O Si O O O O O O O O O Hf Hf O O O O O O O O Hf O O O O O O O Hf O O O O O O Hf Hf O O O O Hf O Hf Hf O O O Hf Hf O O O O Hf O O O Hf O Hf O O O Hf Hf Hf O Hf O Hf O Hf Hf Hf Hf O O Hf O O O O O P P O O P P O O O Ba O O O O P O P O Ba O", "tags": "1000001100100110001011011011110010101011100100010011000011100010000010102122111222221221122212122111122111111221111212211121222222222211112211111111111111111111111111111", "positions_angstrom": [[8.364, 9.467, 9.506], [5.124, 1.172, 6.1], [5.323, 3.706, 8.438], [8.865, 1.651, 5.803], [7.66, 2.62, 6.322], [10.136, 1.412, 6.773], [7.574, 2.746, 12.339], [4.293, 0.39, 10.104], [8.237, 4.099, 6.069], [4.528, 6.225, 8.444], [10.341, 8.66, 12.061], [8.641, 9.618, 7.93], [7.549, 8.554, 5.078], [2.443, 0.474, 11.829], [2.861, 2.085, 11.647], [0.167, 6.698, 8.464], [8.772, 8.165, 7.228], [3.753, 8.69, 8.905], [3.102, 10.121, 9.283], [9.89, 0.076, 7.651], [9.983, 4.354, 10.096], [3.55, 10.273, 12.705], [0.75, 8.021, 7.668], [9.636, 7.371, 11.378], [10.232, 10.07, 12.801], [2.434, 0.303, 7.964], [7.247, 8.733, 10.431], [8.05, 7.699, 11.372], [2.346, 3.336, 10.739], [3.351, 4.174, 9.806], [5.025, 7.752, 8.488], [9.002, 6.321, 5.259], [6.266, 1.804, 10.159], [10.246, 2.674, 7.801], [8.977, 2.081, 11.819], [6.013, 2.256, 8.635], [9.02, 0.578, 12.419], [3.163, 4.462, 7.04], [10.266, 2.894, 9.407], [1.611, 4.474, 11.633], [6.449, 9.848, 11.277], [3.552, 1.296, 5.72], [1.809, 5.321, 6.738], [1.06, 0.461, 12.734], [9.44, 5.14, 6.288], [1.423, 5.681, 8.291], [2.34, 0.419, 6.354], [10.502, 4.554, 11.678], [8.935, 7.883, 5.619], [7.305, 10.165, 7.205], [1.979, 10.19, 10.451], [10.001, 3.179, 12.414], [4.047, 4.688, 8.432], [1.264, 8.144, 6.118], [5.156, 1.198, 7.738], [0.493, 4.634, 6.018], [6.209, 7.889, 9.553], [5.54, 0.663, 11.084], [9.214, 1.932, 10.222], [9.471, 5.82, 7.765], [0.996, 1.225, 5.948], [10.416, 8.448, 5.215], [9.885, 5.975, 12.141], [2.024, 6.709, 5.872], [6.22, 2.295, 5.61], [6.49, 9.203, 6.157], [7.465, 2.416, 7.926], [5.609, 8.139, 7.012], [10.273, 7.222, 9.908], [2.268, 9.375, 5.831], [1.294, 2.555, 9.776], [5.518, 10.246, 5.422], [4.774, 5.339, 24.985], [6.03, 5.266, 21.37], [7.258, 10.588, 23.217], [8.733, 3.588, 24.604], [9.848, 7.216, 20.857], [0.805, 8.797, 21.333], [7.141, 5.071, 17.244], [2.008, 3.585, 23.218], [4.776, 8.837, 24.981], [7.255, 3.589, 23.221], [9.98, 3.597, 23.017], [4.776, 1.838, 24.982], [1.675, 8.836, 17.638], [6.143, 5.339, 23.512], [4.733, 10.59, 23.024], [6.433, 10.452, 15.739], [8.681, 8.688, 21.474], [2.008, 7.085, 23.22], [2.334, 1.833, 25.032], [10.028, 1.84, 24.97], [5.662, 1.844, 21.216], [0.894, 5.336, 23.503], [0.489, 10.614, 19.377], [7.588, 8.84, 25.032], [2.333, 5.333, 25.033], [10.727, 1.872, 21.322], [2.785, 4.575, 17.868], [7.165, 1.889, 17.151], [1.539, 1.815, 19.637], [0.898, 8.834, 23.501], [4.729, 7.09, 23.026], [5.712, 3.679, 19.234], [3.783, 8.521, 20.074], [8.13, 0.56, 19.835], [6.794, 1.857, 19.182], [3.632, 5.629, 20.573], [10.531, 7.772, 17.518], [0.898, 1.834, 23.5], [7.588, 1.837, 25.031], [9.501, 8.326, 19.145], [5.512, 0.304, 19.035], [9.604, 10.303, 20.873], [4.648, 3.74, 20.923], [2.334, 8.836, 25.032], [2.852, 0.376, 20.294], [7.257, 7.088, 23.222], [2.01, 10.586, 23.215], [1.938, 5.129, 19.644], [8.656, 5.57, 20.875], [6.281, 6.896, 19.325], [10.026, 5.341, 24.977], [9.782, 3.776, 20.934], [10.028, 8.837, 24.972], [8.734, 7.086, 24.605], [4.728, 3.594, 23.026], [9.981, 7.089, 23.016], [7.586, 5.338, 25.035], [3.479, 3.584, 24.61], [8.734, 10.587, 24.602], [6.145, 1.838, 23.51], [9.984, 10.589, 23.016], [3.48, 10.584, 24.608], [5.898, 8.885, 21.428], [7.237, 5.125, 19.422], [2.823, 3.204, 20.453], [5.036, 7.126, 20.837], [3.48, 7.084, 24.61], [6.146, 8.839, 23.51], [4.735, 10.421, 20.793], [8.16, 3.256, 19.9], [1.115, 6.97, 19.347], [1.899, 9.067, 19.584], [0.695, 5.325, 21.369], [0.776, 6.175, 16.463], [6.739, 2.233, 14.674], [8.761, 1.055, 15.457], [0.747, 0.727, 15.779], [8.517, 5.631, 16.96], [9.973, 10.504, 15.65], [1.009, 3.68, 16.391], [5.46, 3.844, 13.223], [6.265, 2.647, 13.148], [2.497, 3.384, 16.926], [3.446, 3.121, 15.826], [0.666, 4.954, 14.213], [2.299, 2.111, 17.788], [7.142, 8.953, 17.96], [9.174, 5.645, 18.369], [8.624, 7.07, 16.465], [9.924, 9.631, 14.36], [9.32, 4.681, 15.982], [7.211, 1.224, 15.768], [9.563, 9.548, 16.76], [0.402, 4.939, 15.636], [0.507, 3.639, 19.362], [3.363, 0.599, 15.021], [5.572, 1.352, 12.611]]}, "run_times": ["melt and quench of 2 cells with the learned potential PET-MAD, 64 runs (169 atoms): 2,009 to 7,471 s each on 4 vCPUs (AMD EPYC, Intel Xeon).", "r²SCAN relaxation, 128 runs (169 atoms): 152 to 1,384 s each on 16 vCPUs (AMD EPYC, Intel Xeon).", "HSE06 single point, 4 runs (169 atoms): 619 to 763 s each on 16 vCPUs (AMD EPYC)."]}